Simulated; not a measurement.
{"series": "AlN with 1 X on cation sites and 1 C on anion sites, in a cell of 48 formula units, stress-free", "what_changes": "the element X", "about": "These values are gathered from the members' own records, and the series may have further members that aren't given here. A pair of members is compared in the methods that have both. The methods disagree on it if two put it in opposite orders, each by more than any stated margin, and it's otherwise too close to tell if one is within that margin. Signs are counted likewise. A percentage is null where the mean size is within the margin. Agreement between methods doesn't show that they're right.", "quantities": [{"quantity": "the rock salt phase's energy over the wurtzite phase's, in meV per formula unit", "methods_and_checks": ["DFT, from structures that the learned potential PET-MAD proposed. Each semilocal functional has its own relaxations, and any other method is a single point on those of r²SCAN+rVV10. Rock salt's cations are always quasi-random. The nearest checks against measurements follow, for r²SCAN+rVV10. The dopant's share past which rock salt is lower than wurtzite, against where it first appears in films: 33% off on 4 values (mark 25%). This missed our marks. It's 49% against 35 to 40% in AlScN, 37% against 58% in ZnMgO, and 19% against 30% in AlCrN."], "members": [{"member": "Si", "r²SCAN+rVV10": 328.3, "r²SCAN": 369.6, "PBEsol": 232.3, "LDA": 218.6, "HSE06": 316.9}, {"member": "Ti", "r²SCAN+rVV10": 291.8, "r²SCAN": 333.4, "PBEsol": 198.9, "LDA": 184.1, "HSE06": 282.0}, {"member": "Hf", "r²SCAN+rVV10": 303.6, "r²SCAN": 345.1, "PBEsol": 210.0, "LDA": 196.6, "HSE06": 294.1}], "agreement": {"margin": 2.0, "all methods": {"on_each_member's_sign": {"agree": 3, "disagree": 0}, "on_each_pair's_order": {"agree": 3, "disagree": 0}}, "r²SCAN against r²SCAN+rVV10": {"on_each_member's_sign": {"agree": 3, "disagree": 0}, "on_each_pair's_order": {"agree": 3, "disagree": 0}, "mean_difference": 41.5, "mean_absolute_difference_as_percent_of_the_mean_size": 13.5, "mean_absolute_difference_in_changes_between_members_as_percent_of_their_mean_size": 0.8}, "PBEsol against r²SCAN+rVV10": {"on_each_member's_sign": {"agree": 3, "disagree": 0}, "on_each_pair's_order": {"agree": 3, "disagree": 0}, "mean_difference": -94.2, "mean_absolute_difference_as_percent_of_the_mean_size": 30.6, "mean_absolute_difference_in_changes_between_members_as_percent_of_their_mean_size": 8.5}, "LDA against r²SCAN+rVV10": {"on_each_member's_sign": {"agree": 3, "disagree": 0}, "on_each_pair's_order": {"agree": 3, "disagree": 0}, "mean_difference": -108.0, "mean_absolute_difference_as_percent_of_the_mean_size": 35.1, "mean_absolute_difference_in_changes_between_members_as_percent_of_their_mean_size": 7.4}, "HSE06 against r²SCAN+rVV10": {"on_each_member's_sign": {"agree": 3, "disagree": 0}, "on_each_pair's_order": {"agree": 3, "disagree": 0}, "mean_difference": -10.2, "mean_absolute_difference_as_percent_of_the_mean_size": 3.3, "mean_absolute_difference_in_changes_between_members_as_percent_of_their_mean_size": 5.2}}}, {"quantity": "the wurtzite phase's gap, in eV", "methods_and_checks": ["DFT, from structures that the learned potential PET-MAD proposed. Each semilocal functional has its own relaxations, and any other method is a single point on those of r²SCAN+rVV10. The gap counts a defect's level. The nearest checks against measurements follow. The HSE06 gap, against AlScN, AlBN, AlYN and ZnMgO films: 12% off on 13 values (mark 10%); the changes are 39% off; 7 of 8 go the right way. This missed our marks."], "members": [{"member": "Si", "r²SCAN+rVV10": 4.42, "r²SCAN": 4.42, "PBEsol": 3.72, "LDA": 4.0, "HSE06": 5.11}, {"member": "Ti", "r²SCAN+rVV10": 3.94, "r²SCAN": 3.93, "PBEsol": 3.49, "LDA": 3.5, "HSE06": 4.99}, {"member": "Hf", "r²SCAN+rVV10": 4.32, "r²SCAN": 4.34, "PBEsol": 3.74, "LDA": 3.79, "HSE06": 5.1}], "agreement": {"margin": 0.03, "all methods": {"on_each_member's_sign": {"agree": 3, "disagree": 0}, "on_each_pair's_order": {"agree": 2, "disagree": 0, "too_close_to_tell": 1}}, "r²SCAN against r²SCAN+rVV10": {"on_each_member's_sign": {"agree": 3, "disagree": 0}, "on_each_pair's_order": {"agree": 3, "disagree": 0}, "mean_difference": 0.00333, "mean_absolute_difference_as_percent_of_the_mean_size": 0.2, "mean_absolute_difference_in_changes_between_members_as_percent_of_their_mean_size": 6.2}, "PBEsol against r²SCAN+rVV10": {"on_each_member's_sign": {"agree": 3, "disagree": 0}, "on_each_pair's_order": {"agree": 2, "disagree": 0, "too_close_to_tell": 1}, "mean_difference": -0.577, "mean_absolute_difference_as_percent_of_the_mean_size": 13.6, "mean_absolute_difference_in_changes_between_members_as_percent_of_their_mean_size": 52.1}, "LDA against r²SCAN+rVV10": {"on_each_member's_sign": {"agree": 3, "disagree": 0}, "on_each_pair's_order": {"agree": 3, "disagree": 0}, "mean_difference": -0.463, "mean_absolute_difference_as_percent_of_the_mean_size": 11.0, "mean_absolute_difference_in_changes_between_members_as_percent_of_their_mean_size": 22.9}, "HSE06 against r²SCAN+rVV10": {"on_each_member's_sign": {"agree": 3, "disagree": 0}, "on_each_pair's_order": {"agree": 2, "disagree": 0, "too_close_to_tell": 1}, "mean_difference": 0.84, "mean_absolute_difference_as_percent_of_the_mean_size": 19.9, "mean_absolute_difference_in_changes_between_members_as_percent_of_their_mean_size": 75.0}}}, {"quantity": "the barrier to uniform reversal by the layered hexagonal structure, in meV per formula unit", "methods_and_checks": ["DFT, from structures that the learned potential PET-MAD proposed. Each semilocal functional has its own relaxations, and any other method is a single point on those of r²SCAN+rVV10. A barrier is its top over the starting state, so it leaves out the larger climb from any lower structure on the way. Barriers have no measured values. The nearest checks against measurements follow, for r²SCAN+rVV10. The steepest slope of a uniform reversal's energy against its polarisation, in stress-free cells, against alloy films' coercive fields: 4.0 times as large on 9 values (mark 50%). This missed our marks. In clamped AlScN it's 6 times. Films switch by nuclei and moving walls. That slope's relative changes, against those of coercive fields: the changes are 39% off; 12 of 14 go the right way. This met our marks."], "members": [{"member": "Si", "r²SCAN+rVV10": 235.9, "r²SCAN": 244.7, "PBEsol": 203.0, "LDA": 202.4, "HSE06": 233.5}, {"member": "Ti", "r²SCAN+rVV10": 214.8, "r²SCAN": 223.4, "PBEsol": 182.8, "LDA": 182.0, "HSE06": 212.3}, {"member": "Hf", "r²SCAN+rVV10": 216.0, "r²SCAN": 224.5, "PBEsol": 183.7, "LDA": 183.1, "HSE06": 213.6}], "agreement": {"margin": 2.0, "all methods": {"on_each_member's_sign": {"agree": 3, "disagree": 0}, "on_each_pair's_order": {"agree": 2, "disagree": 0, "too_close_to_tell": 1}}, "r²SCAN against r²SCAN+rVV10": {"on_each_member's_sign": {"agree": 3, "disagree": 0}, "on_each_pair's_order": {"agree": 2, "disagree": 0, "too_close_to_tell": 1}, "mean_difference": 8.63, "mean_absolute_difference_as_percent_of_the_mean_size": 3.9, "mean_absolute_difference_in_changes_between_members_as_percent_of_their_mean_size": 1.4}, "PBEsol against r²SCAN+rVV10": {"on_each_member's_sign": {"agree": 3, "disagree": 0}, "on_each_pair's_order": {"agree": 2, "disagree": 0, "too_close_to_tell": 1}, "mean_difference": -32.4, "mean_absolute_difference_as_percent_of_the_mean_size": 14.6, "mean_absolute_difference_in_changes_between_members_as_percent_of_their_mean_size": 4.3}, "LDA against r²SCAN+rVV10": {"on_each_member's_sign": {"agree": 3, "disagree": 0}, "on_each_pair's_order": {"agree": 2, "disagree": 0, "too_close_to_tell": 1}, "mean_difference": -33.1, "mean_absolute_difference_as_percent_of_the_mean_size": 14.9, "mean_absolute_difference_in_changes_between_members_as_percent_of_their_mean_size": 3.3}, "HSE06 against r²SCAN+rVV10": {"on_each_member's_sign": {"agree": 3, "disagree": 0}, "on_each_pair's_order": {"agree": 2, "disagree": 0, "too_close_to_tell": 1}, "mean_difference": -2.43, "mean_absolute_difference_as_percent_of_the_mean_size": 1.1, "mean_absolute_difference_in_changes_between_members_as_percent_of_their_mean_size": 0.5}}}, {"quantity": "the barrier on the lowest free path found, in meV per formula unit", "methods_and_checks": ["DFT, from structures that the learned potential PET-MAD proposed. Each semilocal functional has its own relaxations, and any other method is a single point on those of r²SCAN+rVV10. A barrier is its top over the starting state, so it leaves out the larger climb from any lower structure on the way. On a free path the rows of atoms needn't reverse in step, so its barrier depends on the cell's size. The main method is r²SCAN+rVV10. The other methods have only the saddle that is highest in the main one. Barriers have no measured values. The nearest checks against measurements follow, for r²SCAN+rVV10. The steepest slope of a uniform reversal's energy against its polarisation, in stress-free cells, against alloy films' coercive fields: 4.0 times as large on 9 values (mark 50%). This missed our marks. In clamped AlScN it's 6 times. Films switch by nuclei and moving walls. That slope's relative changes, against those of coercive fields: the changes are 39% off; 12 of 14 go the right way. This met our marks."], "members": [{"member": "Si", "r²SCAN+rVV10": 90.1, "r²SCAN": 86.4, "PBEsol": 88.3, "LDA": 91.7, "HSE06": 87.2}, {"member": "Ti", "r²SCAN+rVV10": 92.2, "r²SCAN": 88.7, "PBEsol": 89.5, "LDA": 92.9, "HSE06": 89.2}, {"member": "Hf", "r²SCAN+rVV10": 85.6, "r²SCAN": 82.4, "PBEsol": 83.6, "LDA": 86.7, "HSE06": 82.8}], "agreement": {"margin": 2.0, "all methods": {"on_each_member's_sign": {"agree": 3, "disagree": 0}, "on_each_pair's_order": {"agree": 2, "disagree": 0, "too_close_to_tell": 1}}, "r²SCAN against r²SCAN+rVV10": {"on_each_member's_sign": {"agree": 3, "disagree": 0}, "on_each_pair's_order": {"agree": 3, "disagree": 0}, "mean_difference": -3.47, "mean_absolute_difference_as_percent_of_the_mean_size": 3.9, "mean_absolute_difference_in_changes_between_members_as_percent_of_their_mean_size": 7.6}, "PBEsol against r²SCAN+rVV10": {"on_each_member's_sign": {"agree": 3, "disagree": 0}, "on_each_pair's_order": {"agree": 2, "disagree": 0, "too_close_to_tell": 1}, "mean_difference": -2.17, "mean_absolute_difference_as_percent_of_the_mean_size": 2.4, "mean_absolute_difference_in_changes_between_members_as_percent_of_their_mean_size": 13.6}, "LDA against r²SCAN+rVV10": {"on_each_member's_sign": {"agree": 3, "disagree": 0}, "on_each_pair's_order": {"agree": 2, "disagree": 0, "too_close_to_tell": 1}, "mean_difference": 1.13, "mean_absolute_difference_as_percent_of_the_mean_size": 1.3, "mean_absolute_difference_in_changes_between_members_as_percent_of_their_mean_size": 13.6}, "HSE06 against r²SCAN+rVV10": {"on_each_member's_sign": {"agree": 3, "disagree": 0}, "on_each_pair's_order": {"agree": 2, "disagree": 0, "too_close_to_tell": 1}, "mean_difference": -2.9, "mean_absolute_difference_as_percent_of_the_mean_size": 3.2, "mean_absolute_difference_in_changes_between_members_as_percent_of_their_mean_size": 3.0}}}, {"quantity": "the polarisation that reverses by the layered hexagonal structure, in μC/cm²", "methods_and_checks": ["DFT, from structures that the learned potential PET-MAD proposed. Each semilocal functional has its own relaxations, and any other method is a single point on those of r²SCAN+rVV10. The nearest checks against measurements follow, for r²SCAN+rVV10. The polarisation, against the remanent one of AlScN, AlBN, AlYN, AlGdN, GaScN and ZnMgO films: 7% off on 15 values (mark 10%); the changes are 37% off; 6 of 6 go the right way. This met our marks."], "members": [{"member": "Si", "r²SCAN+rVV10": 135.8, "r²SCAN": 135.6, "PBEsol": 134.7, "LDA": 136.9}, {"member": "Ti", "r²SCAN+rVV10": 134.0, "r²SCAN": 133.8, "PBEsol": 132.8, "LDA": 135.0}, {"member": "Hf", "r²SCAN+rVV10": 132.3, "r²SCAN": 132.1, "PBEsol": 131.1, "LDA": 133.2}], "agreement": {"margin": 0.3, "all methods": {"on_each_member's_sign": {"agree": 3, "disagree": 0}, "on_each_pair's_order": {"agree": 3, "disagree": 0}}, "r²SCAN against r²SCAN+rVV10": {"on_each_member's_sign": {"agree": 3, "disagree": 0}, "on_each_pair's_order": {"agree": 3, "disagree": 0}, "mean_difference": -0.2, "mean_absolute_difference_as_percent_of_the_mean_size": 0.1, "mean_absolute_difference_in_changes_between_members_as_percent_of_their_mean_size": 0.0}, "PBEsol against r²SCAN+rVV10": {"on_each_member's_sign": {"agree": 3, "disagree": 0}, "on_each_pair's_order": {"agree": 3, "disagree": 0}, "mean_difference": -1.17, "mean_absolute_difference_as_percent_of_the_mean_size": 0.9, "mean_absolute_difference_in_changes_between_members_as_percent_of_their_mean_size": 2.9}, "LDA against r²SCAN+rVV10": {"on_each_member's_sign": {"agree": 3, "disagree": 0}, "on_each_pair's_order": {"agree": 3, "disagree": 0}, "mean_difference": 1.0, "mean_absolute_difference_as_percent_of_the_mean_size": 0.7, "mean_absolute_difference_in_changes_between_members_as_percent_of_their_mean_size": 5.7}}}]}